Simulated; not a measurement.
{"formula": "Ca8PdCu2", "space_group": "Cm", "property": "relaxed structure and formation energy", "method": {"name": "r²SCAN", "program": "dft", "known_error": "On alloys and other crystals with few anions or none in our tests, it missed measured formation enthalpies by 0.05 eV per atom and volumes by 1.5% on average. Its competing phases and elements may have used any of our builds. Put on one zero, their energies agreed within 0.13 meV per atom in nine of ten, but about one magnetic run in fifty ended in another state."}, "notes": ["A learned potential took the relaxation's first steps, and DFT finished it. No distortion of lower symmetry was looked for, except any that an order of spins or orbitals brings, so the crystal may be unstable against one.", "The hull is built from a list of measured and predicted phases of these elements, in the same method. Most of those were relaxed by a learned potential and then loosely by DFT, which in a few left the potential's cell as it was.", "In our tests the cohesive energies of 22 transition metals missed by 0.4 eV per atom on average, and a compound carries its elements' errors in proportion.", "The states at the Fermi level are averaged over about 0.1 eV.", "A label such as Ca1 counts that element's sites, in the structure's order.", "The formation energy is relative to fcc Ca, fcc Pd (ferromagnetic in r²SCAN, unlike the real metal; the moments lower that metal by about 10 meV per Pd atom) and fcc Cu.", "Our list of phases has no other structure of this formula, so none was compared."], "structure": {"cell": {"a": 8.713, "b": 13.173, "c": 6.535, "beta": 110.48}, "sites": [["Ca", "2a", 0, 0, 0], ["Ca", "2a", 0.2926, 0, 0.6224], ["Ca", "4b", 0.1359, 0.2985, 0.7892], ["Ca", "4b", 0.3542, 0.3699, 0.394], ["Ca", "4b", 0.4322, 0.1338, 0.1822], ["Pd", "2a", 0.6409, 0, 0.0136], ["Cu", "4b", 0.1588, 0.1865, 0.3363]], "relaxed_in": "r²SCAN", "before_relaxation": {"source": "a calculated one from the Alexandria database", "space_group": "Cm", "cell": {"a": 8.796, "b": 13.308, "c": 6.418, "beta": 110.34}, "sites": [["Ca", "2a", 0, 0, 0], ["Ca", "2a", 0.2897, 0, 0.6257], ["Ca", "4b", 0.1376, 0.2949, 0.7998], ["Ca", "4b", 0.3535, 0.3704, 0.399], ["Ca", "4b", 0.433, 0.1317, 0.1907], ["Pd", "2a", 0.641, 0, 0.011], ["Cu", "4b", 0.1529, 0.1876, 0.327]]}}, "values": {"formation_energy_eV_per_atom": -0.103, "energy_above_hull_meV_per_atom": 97, "cohesive_energy_eV_per_atom": 2.7, "band_gap_eV": 0.0, "states_at_fermi_level_per_eV_per_atom": 0.71, "unenhanced_sommerfeld_coefficient_mJ_per_K2_per_mol_of_atoms": 1.66, "density_g_per_cm3": 2.62, "volume_Å3_per_atom": 31.94, "magnetic_order": "none", "dimensions_of_bonding": 3, "is_polar": true, "nearest_neighbours_Å": {"Ca–Cu": 2.9, "Ca–Pd": 3.0}, "neighbours": {"Ca1": "1 Pd at 3.16 Å, 2 Cu at 3.26 Å and 10 Ca at 3.67 to 4.12 Å", "Ca2 and Ca5": "2 Cu at 2.97 to 3.06 Å, 1 Pd at 3.00 to 3.21 Å and 9 Ca at 3.45 to 3.97 Å", "Ca3": "1 Pd at 3.03 Å, 2 Cu at 3.37 and 3.81 Å and 8 Ca at 3.63 to 3.99 Å", "Ca4": "2 Cu at 2.90 Å, 1 Pd at 3.06 Å and 9 Ca at 3.43 to 4.09 Å", "Pd": "8 Ca at 3.00 to 3.21 Å [square antiprism]", "Cu": "8 Ca (7 at 2.90 to 3.37 and 1 at 3.81 Å)"}, "lowest_mixture_of_other_formulas": [{"formula": "Ca2Cu", "space_group": "Pnma", "share_of_atoms": 0.545, "formation_energy_eV_per_atom": -0.084, "structure_is_from": "the Materials Project"}, {"formula": "Ca5Pd", "space_group": "Pnma", "share_of_atoms": 0.273, "formation_energy_eV_per_atom": -0.283, "structure_is_by_analogy": true}, {"formula": "Ca3Pd", "space_group": "Pnma", "share_of_atoms": 0.182, "formation_energy_eV_per_atom": -0.424, "structure_is_from": "the Materials Project"}], "energy_above_that_mixture_meV_per_atom": 97}, "notes_on_the_results": {"notes": ["No lower state came from starting with parallel or opposed spins."]}, "run_times": {"relaxation_and_ground_state": ["The learned potential PET-MAD, first guess at the structure, which DFT may not use (11 atoms): 14 s on 4 vCPUs (Intel Xeon).", "r²SCAN single point, 2 runs (11 atoms): 26 s (96 k-points, light settings) and 85 s (24 k-points, spin-polarised) on 4 vCPUs (Intel Xeon).", "r²SCAN single point, 10 runs (11 atoms): from 17 s to 53 s (both of those: 96 k-points, spin-polarised, light settings) on 16 vCPUs, summing to 4.5 min.", "r²SCAN relaxation (11 atoms, 120 k-points, 5 steps): 20 s on 16 vCPUs (AMD EPYC).", "r²SCAN single point with band energies (11 atoms, 150 k-points, bands at 188 k-points): 21 s on 16 vCPUs (AMD EPYC).", "Together these used 91 vCPU-minutes."]}}